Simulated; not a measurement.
{"formula": "LaRhSb2", "space_group": "P4/nmm", "property": "plasma frequency and Fermi velocity", "method": {"name": "r²SCAN+rVV10", "program": "The DFT code and BoltzTraP2 26.3.1", "known_error": "In our tests on 28 metals, its plasma frequencies missed the measured ones by 13% in the median and were mostly too high, most of all in the magnets Fe and FeSn, at 1.7 and 2.6 times the measured."}, "notes": ["BoltzTraP2 interpolated the bands from 1650 irreducible k-points. The sums over the Fermi surface are at 300 K, without spin–orbit coupling. The plasma frequency is Drude's, unscreened. All electrons are taken to have one mean free path λ, which isn't calculated. Correlations that make electrons heavier are left out.", "These are the figures of the magnetic order that is given, and can change much with that order.", "The remaining notes are on the crystal's structure and ground state.", "The magnetic orders were compared without spin–orbit coupling, which is strong on Rh, and can change which is lowest."], "caution": "The crystal's structure or ground state is in some doubt; see the notes after the results.", "values": {"plasma_frequency_eV": 3.72, "rms_fermi_velocity_1e5_m_per_s": 4.7, "resistivity_times_mean_free_path_1e-16_ohm_m2": 19.1, "lowest_plasma_frequency_eV": 2.41, "highest_plasma_frequency_eV": 4.23, "resistivity_times_mean_free_path_along_best_axis_1e-16_ohm_m2": 15.5, "resistivity_times_mean_free_path_along_worst_axis_1e-16_ohm_m2": 35.7, "spin_polarisation_of_current_percent": 15}, "structure": {"origin_choice": 2, "cell": {"a": 4.405, "c": 10.318}, "sites": [["La", "2c", 0.25, 0.25, 0.2519], ["Rh", "2a", 0.75, 0.25, 0], ["Sb", "2b", 0.75, 0.25, 0.5], ["Sb", "2c", 0.25, 0.25, 0.8603]], "relaxed_in": "r²SCAN+rVV10", "starting_structure": "a calculated one from the Alexandria database"}, "ground_state": {"method": "r²SCAN+rVV10", "program": "dft", "energy_above_hull_meV_per_atom": 77, "magnetic_order": "ferromagnetic", "kind_of_order_is_decided_in_this_method": false}, "notes_on_the_results": {"notes": ["The plasma frequency is 4.23 eV in the ab plane and 2.41 along c, with a root mean square of 3.72.", "The resistivity times λ is 15.5 × 10⁻¹⁶ Ω m² in the ab plane and 35.7 along c, with a harmonic mean of 19.1.", "The mean plasma frequency is 2.82 eV for the majority spin and 2.43 eV for the minority spin, which add in squares. In these sums the two spins have 0.35 and 0.25 states per eV and atom, with root-mean-square velocities of 4.65 and 4.79 × 10⁵ m/s. With one relaxation time, the current's spin polarisation is 15%, in favour of the majority spin.", "The remaining notes are on the crystal's structure and ground state.", "The magnetic order is undecided, since the lowest states are too close to rank with confidence. DFT often gives a metal weak moments that the real one lacks, so this one's may not be real."]}, "run_times": {"this_property": ["r²SCAN+rVV10 single point with band energies, 10 runs (8 atoms, 512 k-points, spin-polarised): from 14 s (bands at 50 k-points) to 50 s (bands at 825 k-points) on 16 vCPUs (AMD EPYC), summing to 6.0 min.", "BoltzTraP2, band interpolation and Boltzmann transport, 5 runs (8 atoms, 12 bands): from 7 s (50 irreducible k-points) to 37 s (1,650 irreducible k-points) on 4 vCPUs (AMD EPYC), summing to 75 s.", "Together these used 1.7 vCPU-hours."]}}